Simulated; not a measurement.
{"series": "Loss of X from AlHX2 as a radical, in the gas", "what_changes": "the ligand X", "about": "These values are gathered from the members' own records, and the series may have further members that aren't given here. A pair of members is compared in the methods that have both. The methods disagree on it if two put it in opposite orders, each by more than any stated margin, and it's otherwise too close to tell if one is within that margin. Signs are counted likewise. A percentage is null where the mean size is within the margin. Agreement between methods doesn't show that they're right.", "quantities": [{"quantity": "the reaction's enthalpy at 298 K, in kJ/mol", "methods_and_checks": ["Single points, in Gaussian bases, on PBE0-D3(BJ) structures, with shared vibrational and spin–orbit terms. CCSD(T) is in a triple-zeta basis, with MP2's correction to quadruple zeta. A member may never have been made. The check that follows covers only the members that are marked as within it. On 36 measured main-group bond enthalpies (nearly all to H, halogens or alkyls, and none of them to Ga or In), ωB97M-V is off by a mean of 10 kJ/mol (3.1%), and passes the marks that were set beforehand."], "members": [{"member": "AlHMe2 (X = Me)", "ωB97M-V": 355.6, "PBE0-D3(BJ)": 331.8, "r²SCAN-D4": 319.4, "ωB97M(2)": 351.2, "CCSD(T)": 343.5}, {"member": "AlHEt2 (X = Et)", "ωB97M-V": 327.9, "PBE0-D3(BJ)": 302.2, "r²SCAN-D4": 289.5, "ωB97M(2)": 325.2, "CCSD(T)": 319.2}, {"member": "AlHF2 (X = F)", "ωB97M-V": 659.8, "PBE0-D3(BJ)": 631.4, "r²SCAN-D4": 643.7, "ωB97M(2)": 653.7, "CCSD(T)": 661.7}, {"member": "AlHCl2 (X = Cl)", "ωB97M-V": 499.8, "PBE0-D3(BJ)": 480.1, "r²SCAN-D4": 485.0, "ωB97M(2)": 492.8, "CCSD(T)": 490.0}, {"member": "AlHBr2 (X = Br)", "ωB97M-V": 418.4, "PBE0-D3(BJ)": 409.7, "r²SCAN-D4": 413.8, "ωB97M(2)": 422.6, "CCSD(T)": 421.6}, {"member": "AlHI2 (X = I)", "ωB97M-V": 332.2, "PBE0-D3(BJ)": 328.9, "r²SCAN-D4": 326.3, "ωB97M(2)": 340.0, "CCSD(T)": 338.3}, {"member": "AlH(NMe2)2 (X = NMe2, dimethylamido)", "ωB97M-V": 390.7, "PBE0-D3(BJ)": 360.0, "r²SCAN-D4": 350.2, "ωB97M(2)": 387.5, "CCSD(T)": 386.0}], "agreement": {"margin": 4.0, "all methods": {"on_each_member's_sign": {"agree": 7, "disagree": 0}, "on_each_pair's_order": {"agree": 20, "disagree": 1}}, "PBE0-D3(BJ) against ωB97M-V": {"on_each_member's_sign": {"agree": 7, "disagree": 0}, "on_each_pair's_order": {"agree": 20, "disagree": 0, "too_close_to_tell": 1}, "mean_difference": -20.0, "mean_absolute_difference_as_percent_of_the_mean_size": 4.7, "mean_absolute_difference_in_changes_between_members_as_percent_of_their_mean_size": 9.2}, "r²SCAN-D4 against ωB97M-V": {"on_each_member's_sign": {"agree": 7, "disagree": 0}, "on_each_pair's_order": {"agree": 20, "disagree": 1}, "mean_difference": -22.4, "mean_absolute_difference_as_percent_of_the_mean_size": 5.2, "mean_absolute_difference_in_changes_between_members_as_percent_of_their_mean_size": 13.9}, "ωB97M(2) against ωB97M-V": {"on_each_member's_sign": {"agree": 7, "disagree": 0}, "on_each_pair's_order": {"agree": 21, "disagree": 0}, "mean_difference": -1.63, "mean_absolute_difference_as_percent_of_the_mean_size": 1.2, "mean_absolute_difference_in_changes_between_members_as_percent_of_their_mean_size": 4.8}, "CCSD(T) against ωB97M-V": {"on_each_member's_sign": {"agree": 7, "disagree": 0}, "on_each_pair's_order": {"agree": 21, "disagree": 0}, "mean_difference": -3.44, "mean_absolute_difference_as_percent_of_the_mean_size": 1.6, "mean_absolute_difference_in_changes_between_members_as_percent_of_their_mean_size": 6.5}}}, {"quantity": "the length of the bond that breaks, in Å", "methods_and_checks": ["Relaxed in PBE0-D3(BJ), in the DFT code. On 33 measured gas-phase bond lengths, PBE0-D3(BJ) is off by a mean of 0.009 Å (0.5%), and passes the marks that were set beforehand."], "members": [{"member": "AlHMe2 (X = Me)", "PBE0-D3(BJ)": 1.954}, {"member": "AlHEt2 (X = Et)", "PBE0-D3(BJ)": 1.962}, {"member": "AlHF2 (X = F)", "PBE0-D3(BJ)": 1.639}, {"member": "AlHCl2 (X = Cl)", "PBE0-D3(BJ)": 2.081}, {"member": "AlHBr2 (X = Br)", "PBE0-D3(BJ)": 2.237}, {"member": "AlHI2 (X = I)", "PBE0-D3(BJ)": 2.459}, {"member": "AlH(NMe2)2 (X = NMe2, dimethylamido)", "PBE0-D3(BJ)": 1.777}]}]}